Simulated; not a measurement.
{"formula": "ScZrRuCu", "space_group": "F-43m", "property": "plasma frequency and Fermi velocity", "method": {"name": "r²SCAN", "program": "The DFT code and BoltzTraP2 26.3.1", "known_error": "In our tests on 28 metals, its plasma frequencies missed the measured ones by 13% in the median and were mostly too high, most of all in the magnets Fe and FeSn, at 1.7 and 2.6 times the measured."}, "notes": ["BoltzTraP2 interpolated the bands from 104 irreducible k-points. The sums over the Fermi surface are at 300 K, without spin–orbit coupling. The plasma frequency is Drude's, unscreened. All electrons are taken to have one mean free path λ, which isn't calculated. Correlations that make electrons heavier are left out."], "values": {"plasma_frequency_eV": 4.52, "rms_fermi_velocity_1e5_m_per_s": 4.71, "resistivity_times_mean_free_path_1e-16_ohm_m2": 11.7}, "structure": {"cell": {"a": 6.479}, "sites": [["Sc", "4a", 0, 0, 0], ["Zr", "4b", 0.5, 0.5, 0.5], ["Ru", "4c", 0.25, 0.25, 0.25], ["Cu", "4d", 0.75, 0.75, 0.75]], "relaxed_in": "r²SCAN", "starting_structure": "a calculated one from the Alexandria database"}, "ground_state": {"method": "r²SCAN", "program": "dft", "energy_above_hull_meV_per_atom": 56, "magnetic_order": "none"}, "notes_on_the_results": {"notes": ["On their own k-mesh, these sums have 0.60 states per eV and atom at the Fermi level."]}, "run_times": {"this_property": ["r²SCAN single point with band energies, 3 runs (4 atoms, 9×9×9 k-mesh): from 8 s (bands at 47 k-points) to 18 s (bands at 320 k-points) on 4 vCPUs (Intel Xeon), summing to 36 s.", "BoltzTraP2, band interpolation and Boltzmann transport, 2 runs (4 atoms, 3 bands): 6 s (47 irreducible k-points) and 6 s (104 irreducible k-points) on 4 vCPUs (Intel Xeon).", "Together these used 3.2 vCPU-minutes."]}}